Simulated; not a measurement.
{"formula": "Bi3SbTe6", "space_group": "R-3m", "property": "a dopant's or impurity's charge states, levels and formation energy", "of": {"defect": "Si on Te's site", "site": ["Te", "6c", 0, 0, 0.2124]}, "series": ["Guests on Te's site in Bi3SbTe6 (R-3m)", "Si on Te's site in different crystals"], "results": {"r²SCAN+rVV10": {"method": {"name": "r²SCAN+rVV10 supercell at one k-point, searched from several starting structures in PBEsol, corrected for its size, and set against HSE06's band edges, with the energies of the states that are stable or nearly so from a larger supercell of 120 atoms at four k-points", "program": "VASP 6.6.1 for the supercells and the alignment of the band edges, and our DFT code for the host's permittivities, gap in HSE06 and competing phases, with our own scripts for the search, the relaxations and the size correction", "known_error": "As it's run here, against 16 measured levels of s and p elements on a site (12 in Si or Ge), this method was 0.09 eV off on average, or 7% of the gap (34% at worst), where guessing mid-gap is 31% off. That passed our mark. It gave no value for 2 more. For impurities of all sorts it missed our pass mark in Ge, since it lacked over a fifth of the levels and it often mistook the change from one guest to another: 29 levels were 24% of the gap off on average, and mostly too high. The tests of the method as it's run here weren't blind: the calculation, and our rules for which values count, were refined after results on those cases had been seen, though nothing was fitted to them. Formation energies were checked only for 8 interstitial 3d metals in Si, and were 0.43 eV (16%) from measured ones on average, and mostly too low.", "formation_energies": "They are VASP's, all lowered by 0.01 eV, which is our DFT code's difference from it on single points at a charge of −2, each with its own elements. That is because VASP's PAW files here are lighter."}, "values": {"host_band_gap_in_HSE06_eV": 0.7, "stable_charges": [4, 0, -2], "transition_levels": [{"charges": "+4/0", "above_valence_band_eV": 0.13, "below_conduction_band_eV": 0.57}, {"charges": "0/-2", "above_valence_band_eV": 0.28, "below_conduction_band_eV": 0.42}], "formation_energy_with_fermi_level_at_valence_band_top_eV": {"+4": 1.77, "+3": 2.33, "+2": 2.26, "+1": 2.69, "0": 2.28, "-1": 2.81, "-2": 2.85}, "formation_energy_with_fermi_level_in_mid_gap_eV": 2.15, "growth_for_these_energies": {"favours_the_defect": "most", "chemical_potentials_from_elements_at_0_K_eV": {"Si": -0.1, "Te": -0.22}, "in_equilibrium_with": ["elemental Sb", "solid Sb₂Te₃ from the Materials Project", "solid Bi₂Te₃ from the Materials Project", "solid BiSiTe₃ from OQMD"]}}, "bader_charges": {"method": "Bader's partition of r²SCAN+rVV10's density in our DFT code, on VASP's structures and spins, in units of e. They are usually much smaller than formal charges.", "by_the_cell's_charge": {"+4": {"guest": 0.45, "atom_that_it_replaces": -0.43, "nearest_neighbours": [{"element": "Te", "count": 3, "mean_charge": -0.41, "in_the_perfect_crystal": -0.39}]}, "0": {"guest": -0.06, "atom_that_it_replaces": -0.43, "nearest_neighbours": [{"element": "Bi", "count": 3, "mean_charge": 0.58, "in_the_perfect_crystal": 0.75}, {"element": "Te", "count": 1, "mean_charge": -0.42, "in_the_perfect_crystal": -0.39}]}, "−2": {"guest": -0.19, "atom_that_it_replaces": -0.43, "nearest_neighbours": [{"element": "Bi", "count": 3, "mean_charge": 0.48, "in_the_perfect_crystal": 0.75}]}}}, "second_code": {"method": "Our DFT code repeated the stable states in r²SCAN+rVV10 as single points on VASP's structures and spins, with its own PAW files and its own energies of the elements. It then searched each for a lower electronic state, with the spin free and the atoms held. The structures, the band edges, any change in a larger supercell and any hydrogen-like estimate are taken from the first calculation, so those aren't checked.", "levels_above_valence_band": {"(+4/0)": {"VASP_eV": 0.13, "dft_eV": 0.14, "difference_as_percent_of_the_gap": 1.0}, "(0/−2)": {"VASP_eV": 0.28, "dft_eV": 0.3, "difference_as_percent_of_the_gap": 2.4}}, "formation_energy_from_the_elements_in_mid_gap": {"VASP_eV": 2.28, "dft_eV": 2.27, "difference_as_percent": -0.5}, "search_by_charge": {"+4": "It found no state more than 0.05 eV lower.", "0": "It found no state more than 0.05 eV lower.", "−2": "It found no state more than 0.05 eV lower."}}}, "HSE06": {"method": {"name": "HSE06 supercell at one k-point, with the atoms relaxed from where r²SCAN+rVV10 left them after a search in PBEsol, and corrected for its size, with r²SCAN+rVV10's changes of energy in a larger supercell of 120 atoms at four k-points", "program": "Our DFT code, after the semilocal runs in VASP 6.6.1, with our own scripts for the search, the relaxations and the size correction", "known_error": "As it's run here, against 18 measured levels of s and p elements on a site (13 in Si or Ge), this method was 0.08 eV off on average, or 9% of the gap (36% at worst), and mostly too high, where guessing mid-gap is 32% off. That passed our mark. For impurities of all sorts it missed our pass mark in Ge, since it lacked over a fifth of the levels and it often mistook the change from one guest to another: 30 levels were 24% of the gap off on average, and mostly too high. The tests of the method as it's run here weren't blind: the calculation, and our rules for which values count, were refined after results on those cases had been seen, though nothing was fitted to them."}, "values": {"host_band_gap_eV": 0.72, "stable_charges": [4, 0, -2], "transition_levels": [{"charges": "+4/0", "above_valence_band_eV": 0.21}, {"charges": "0/-2", "above_valence_band_eV": 0.36, "below_conduction_band_eV": 0.36}]}}, "DD-RSH-CAM": {"method": {"name": "DD-RSH-CAM supercell at one k-point, with the atoms relaxed from where r²SCAN+rVV10 left them after a search in PBEsol, and corrected for its size, with r²SCAN+rVV10's changes of energy in a larger supercell of 120 atoms at four k-points", "program": "Our DFT code, after the semilocal runs in VASP 6.6.1, with our own scripts for the search, the relaxations and the size correction", "known_error": "As it's run here, against 16 measured levels of s and p elements on a site (13 in Si or Ge), this method was 0.10 eV off on average, or 10% of the gap (42% at worst), and mostly too high, where guessing mid-gap is 31% off. That passed our mark. It gave no value for 2 more. For impurities of all sorts it missed our pass mark in Ge, since it lacked over a fifth of the levels and it often mistook the change from one guest to another: 30 levels were 23% of the gap off on average, and mostly too high. The tests of the method as it's run here weren't blind: the calculation, and our rules for which values count, were refined after results on those cases had been seen, though nothing was fitted to them."}, "values": {"host_band_gap_eV": 0.56, "stable_charges": [4, 0, -2], "transition_levels": [{"charges": "+4/0", "above_valence_band_eV": 0.08, "below_conduction_band_eV": 0.49}, {"charges": "0/-2", "above_valence_band_eV": 0.21, "below_conduction_band_eV": 0.36}]}}}, "formation_energy_from_the_elements_in_mid_gap": {"about": "The guest comes from its element at 0 K, and any atom that it replaces returns to its own, so no compound limits their chemical potentials. The Fermi level is in the middle of HSE06's gap, and each method has its own lowest charge there. The elements have r²SCAN's structures and magnetic orders in each method, but for weak moments and moves worth under 0.05 eV, and any change that r²SCAN found in a larger supercell is added in each. Unless it's noted otherwise, the r²SCAN and rev-vdW-DF2 values are VASP's, shifted by our DFT code's difference from it on single points in r²SCAN. The HSE06 value comes from the same code and supercells as its levels, with no dispersion forces. The rev-vdW-DF2 value comes from single points in VASP on r²SCAN's structures and spins, at each charge within 0.5 eV of the lowest in r²SCAN. HSE06's and rev-vdW-DF2's formation energies haven't been checked against measurements.", "r²SCAN+rVV10": {"program": "VASP, shifted towards our DFT code", "charge": -2, "energy_eV": 2.27}, "HSE06": {"program": "our DFT code", "charge": -2, "energy_eV": 2.24, "by_charge_with_fermi_level_at_valence_band_top_eV": {"+4": 1.39, "0": 2.25, "−2": 2.96}}, "rev-vdW-DF2": {"program": "VASP, shifted towards our DFT code", "charge": -2, "energy_eV": 1.96}, "agreement": {"on_the_sign": "they agree", "spread_eV": 0.31, "spread_as_percent_of_the_mean_size": 14}}, "explaining_quantities": {"about": "These are for the first supercell, and the charges that came out stable, except those whose energy is only an estimate. Each functional relaxes from the last one's structure, and stops once it's predicted to gain under 8 meV more (16 in r²SCAN, after its first step), so distances may be a few hundredths of an Å off its own minimum, or still the last one's. One k-point can split bonds that should be equal, by as much as 6% for a soft centre in a narrow gap, and so a splitting of that size doesn't show a real distortion. A guest's move off its site may be false too. Orbitals are Kohn–Sham ones at the supercell's one k-point, which misses the band edges, and count from that functional's own valence-band top with no correction for the cell's charge, so they aren't transition levels. The nearest atoms needn't all be bonded.", "host_band_edges_on_r²SCAN+rVV10's_structure_with_the_mean_potentials_aligned": {"r²SCAN+rVV10": {"valence_band_top_eV": 0.0}, "HSE06": {"valence_band_top_eV": -0.16, "conduction_band_bottom_eV": 0.54}}, "host_static_permittivity_in_r²SCAN_principal_values": [25.4, 127.7, 127.7], "r²SCAN+rVV10": {"moments_and_shares": "within VASP's atomic spheres", "nearest_atoms_of_the_replaced_atom_Å": {"Bi": [3.07, 3.07, 3.08]}, "by_charge": {"+4": {"nearest_atoms_Å": {"Te": [2.59, 2.65, 2.67]}, "guest_off_its_site_Å": 2.22, "largest_move_of_a_host_atom_Å": 0.28, "the_cell's_moment_μB": 0, "highest_filled_orbital": {"percent_on_the_guest": 1}, "lowest_empty_orbital": {"eV": 0.59, "percent_on_the_guest": 5}}, "0": {"nearest_atoms_Å": {"Te": [2.65], "Bi": [2.79, 2.82, 2.84]}, "guest_off_its_site_Å": 0.21, "largest_move_of_a_host_atom_Å": 1.12, "the_cell's_moment_μB": 0, "highest_filled_orbital": {"eV": -0.33, "percent_on_the_guest": 3}, "lowest_empty_orbital": {"eV": 0.47, "percent_on_the_guest": 8}}, "-2": {"no_atom_moved_in_this_functional": true, "nearest_atoms_Å": {"Bi": [2.82, 2.82, 2.82]}, "guest_off_its_site_Å": 0.2, "largest_move_of_a_host_atom_Å": 0.38, "the_cell's_moment_μB": 0, "highest_filled_orbital": {"eV": -0.12, "percent_on_the_guest": 12}, "lowest_empty_orbital": {"eV": 0.97, "percent_on_the_guest": 0}}}}, "HSE06": {"moments_and_shares": "Hirshfeld's and Voronoi's, in our DFT code", "nearest_atoms_of_the_replaced_atom_Å": {"Bi": [3.06, 3.06, 3.06]}, "by_charge": {"+4": {"nearest_atoms_Å": {"Te": [2.58, 2.63, 2.64]}, "guest_off_its_site_Å": 2.24, "largest_move_of_a_host_atom_Å": 0.3, "the_cell's_moment_μB": 0, "highest_filled_orbital": {"eV": -0.32, "percent_on_the_guest": 2}, "lowest_empty_orbital": {"eV": 0.96, "percent_on_the_guest": 5}}, "0": {"nearest_atoms_Å": {"Te": [2.61], "Bi": [2.78, 2.81, 2.83]}, "guest_off_its_site_Å": 0.21, "largest_move_of_a_host_atom_Å": 1.21, "the_cell's_moment_μB": 0, "highest_filled_orbital": {"eV": -0.3, "percent_on_the_guest": 5}, "lowest_empty_orbital": {"eV": 0.84, "percent_on_the_guest": 8}}, "-2": {"nearest_atoms_Å": {"Bi": [2.8, 2.8, 2.8]}, "guest_off_its_site_Å": 0.2, "largest_move_of_a_host_atom_Å": 0.38, "the_cell's_moment_μB": 0, "highest_filled_orbital": {"eV": -0.1, "percent_on_the_guest": 16}, "lowest_empty_orbital": {"eV": 1.24, "percent_on_the_guest": 1}}}}, "DD-RSH-CAM": {"moments_and_shares": "Hirshfeld's and Voronoi's, in our DFT code", "nearest_atoms_of_the_replaced_atom_Å": {"Bi": [3.07, 3.07, 3.07]}, "by_charge": {"+4": {"nearest_atoms_Å": {"Te": [2.59, 2.64, 2.66]}, "guest_off_its_site_Å": 2.24, "largest_move_of_a_host_atom_Å": 0.3, "the_cell's_moment_μB": 0, "highest_filled_orbital": {"eV": -0.37, "percent_on_the_guest": 2}, "lowest_empty_orbital": {"eV": 0.72, "percent_on_the_guest": 5}}, "0": {"nearest_atoms_Å": {"Te": [2.65], "Bi": [2.79, 2.81, 2.84]}, "guest_off_its_site_Å": 0.21, "largest_move_of_a_host_atom_Å": 1.15, "the_cell's_moment_μB": 0, "highest_filled_orbital": {"percent_on_the_guest": 5}, "lowest_empty_orbital": {"eV": 0.59, "percent_on_the_guest": 9}}, "-2": {"nearest_atoms_Å": {"Bi": [2.82, 2.81, 2.82]}, "guest_off_its_site_Å": 0.2, "largest_move_of_a_host_atom_Å": 0.38, "the_cell's_moment_μB": 0, "highest_filled_orbital": {"eV": -0.15, "percent_on_the_guest": 15}, "lowest_empty_orbital": {"eV": 1.07, "percent_on_the_guest": 1}}}}}, "structure": {"host": {"relaxed_in": "r²SCAN+rVV10", "relaxed_by": "our DFT code", "cell": {"a": 8.738, "c": 31.27}, "sites": [["Bi", "18h", 0.1658, 0.8342, 0.7317], ["Sb", "6c", 0, 0, 0.3973], ["Te", "3a", 0, 0, 0], ["Te", "6c", 0, 0, 0.2124], ["Te", "9e", 0.5, 0, 0], ["Te", "18h", 0.162, 0.838, 0.5479]], "starting_structure": "an ordered model of a disordered alloy, made by putting other elements into a structure from the Materials Project or the Crystallography Open Database and relaxing it with the learned potential PET-OMat"}, "defect_in_r²SCAN+rVV10": {"supercell_vectors_Å": [[-4.369, -2.523, -10.423], [8.738, 5.045, -10.423], [0.0, -15.135, 0.0]], "the_16_nearest_atoms_from_the_guest_by_charge_Å": {"+4": [["Te", 0.06, 0.34, -2.57], ["Te", -2.04, 1.63, 0.47], ["Te", 2.08, 1.6, 0.47], ["Bi", -2.28, -0.88, 2.29], ["Bi", 2.28, -0.88, 2.34], ["Sb", 0.06, 2.99, 2.34], ["Te", 0.01, 0.37, 4.25], ["Te", -2.25, -3.5, -2.43], ["Bi", -2.28, -1.0, -4.17], ["Te", 2.26, -3.5, -2.49], ["Te", -4.31, -2.25, 0.47], ["Bi", 2.37, -1.0, -4.16], ["Te", 4.34, -2.23, 0.44], ["Te", -4.37, 0.28, -2.33], ["Te", 4.42, 0.31, -2.39], ["Te", -2.09, 4.09, -2.48]], "0": [["Te", -0.03, 1.53, -2.16], ["Bi", -2.07, 1.05, 1.56], ["Bi", 2.07, 1.07, 1.59], ["Bi", -0.01, -2.53, 1.3], ["Te", 2.27, -1.63, -2.89], ["Te", -2.31, -1.59, -2.9], ["Te", 2.14, 3.64, 0.01], ["Te", -2.14, 3.64, -0.02], ["Te", 4.35, -0.24, -0.03], ["Te", -4.37, -0.27, 0.01], ["Te", 0.06, 2.35, 3.84], ["Te", 2.15, -1.47, 3.75], ["Te", -2.28, -3.96, -0.04], ["Te", -2.19, -1.47, 3.73], ["Te", 2.24, -3.98, -0.06], ["Bi", 2.1, 0.9, -4.41]], "-2": [["Bi", -1.94, 1.14, 1.7], ["Bi", 0.01, -2.25, 1.7], ["Bi", 1.94, 1.12, 1.71], ["Te", -0.02, 2.52, -2.57], ["Te", 2.18, -1.28, -2.57], ["Te", -2.21, -1.28, -2.61], ["Te", 2.08, 3.8, 0.25], ["Te", 4.33, -0.1, 0.25], ["Te", -2.13, 3.8, 0.22], ["Te", 2.23, -3.74, 0.22], ["Te", -2.26, -3.74, 0.23], ["Te", -4.37, -0.09, 0.23], ["Te", -0.01, 2.5, 4.02], ["Te", 2.16, -1.26, 4.02], ["Te", -2.19, -1.26, 4.03], ["Bi", 2.09, 1.21, -4.38]]}}}, "notes": {"on all the methods": ["Charges from +4 to −4 were calculated, in a supercell of 60 atoms whose images lie 11.6 Å apart. There, at one mean-value k-point, away from Γ, VASP relaxed 163 defect structures with PBEsol, and then, with r²SCAN+rVV10, the best at each charge that the defect held. A relaxation stops, often at its first step in the second functional, once it is predicted to gain under 4 meV more in the first or 8 meV in the second (16 after its first step), and that gain is counted. One that runs out of steps may have up to 50 meV left. The size correction (after Kumagai and Oba) uses a static permittivity of 25 to 128 by axis. Of the structures in PBEsol, 56 began from random distortions on the reported site, at charges of +4, +3, +2, 0, −1 and −2. Where PBEsol left other forms near the best there, the lowest few were relaxed in r²SCAN+rVV10 too. Last, nine in PBEsol began from the best structure of a nearby charge. That stage, with its finds carried to nearby charges, lowered the first supercell's own state by 0.05 eV at +3, 0.15 eV at +2 and 0.25 eV at 0. Since the first supercell's size can decide between close structures, one more of them, at a charge of +4, was relaxed in r²SCAN+rVV10 in a larger one too. No clearly lower state came of that. Each of three sites of Te had its own search through the charges. The numbers here are for the site Te2, on which the defect costs least in r²SCAN+rVV10, to within 0.05 eV, at a charge of +4. Of the four sites that Te has, only three were calculated.", "That near the valence-band top, and at so high a charge, (+4/0) may not lie in the gap at all, given the error of the correction for the cell's size.", "The levels on the other sites are only for information, and are from r²SCAN+rVV10's energies in the first supercell, counted from HSE06's valence-band top. On Te3 it costs 0.21 eV less in mid-gap, and has (0/−1) shallow, under 0.01 eV from the valence-band top by a hydrogen-like model; (−1/−2) shallow, under 0.01 eV from the valence-band top by a hydrogen-like model. On Te1 it costs 0.10 eV less in mid-gap, and has (0/−1) shallow, under 0.01 eV from the valence-band top by a hydrogen-like model; (−1/−2) shallow, under 0.01 eV from the valence-band top by a hydrogen-like model.", "At a charge of +4 it has moved so far that it is really an interstitial beside a vacancy.", "Only the nearest neighbours are listed, so longer bonds may be left out.", "An element's sites are numbered in the order in which the structure lists them.", "Every value leaves out spin–orbit coupling, which in r²SCAN+rVV10 narrows the host's gap by 0.46 eV (84%).", "The host was relaxed with its symmetry kept. On a coarser k-mesh that both codes took, VASP's gap with the supercell's PAW files differs from our DFT code's in HSE06 by −0.063 eV (−9.0%), and in DD-RSH-CAM by −0.051 eV (−9.0%). The conduction-band bottom is set by our DFT code's gap, so depths below it from VASP's cells would change by as much against VASP's own.", "DD-RSH-CAM's share of exact exchange comes from the electronic permittivity in r²SCAN, and wasn't made self-consistent. Fitted to the screening in the random-phase approximation on r²SCAN's bands, its inverse range is 1.16 Å⁻¹.", "Spin–orbit coupling closes the host's gap in r²SCAN, or nearly does, and may invert its bands, so that gap's change may understate how far the edges move.", "The search can still miss a lower structure. In 91 settled defects of a random sample, twelve further random starting structures at each charge that they held lowered the least energy at some Fermi level by over 0.1 eV in 11, in r²SCAN's first supercell. The median of those falls was 0.4 eV (17% of the gap), and the largest 1.9 eV. Counting unstable charges too, 27 of 424 states fell by over 0.1 eV. This record's values include no such further random structures.", "At a charge of +3, +2 and 0, the stage with random starts replaced the search's earlier state, for a gain of under 0.5 eV. That earlier state didn't go on to any larger supercell or hybrid, where it could be the lower. ", "To scale any error here, 0.1 eV is 14% of this crystal's gap in HSE06. The tests and other runs of ours that the methods' notes cite mostly used earlier builds of the programs."], "on r²SCAN+rVV10": ["Aligned by the mean electrostatic potential, HSE06's valence-band top lies 0.16 eV below r²SCAN+rVV10's, and its conduction-band bottom level with r²SCAN+rVV10's, whose gap is 0.53 eV with the supercell's settings. Unless it is said below, a deep level stays put while those edges move, so its depth changes by that edge's shift.", "With r²SCAN+rVV10, VASP also relaxed the states that are stable or nearly so in a larger supercell, of 120 atoms whose images lie 16.9 Å apart, and corrected them likewise. That changed their energies by 0.00 eV at +4, +0.08 eV at +3, 0.00 eV at +2, −0.11 eV at +1, −0.18 eV at 0, −0.01 eV at −1 and +0.05 eV at −2. In that cell they and the perfect crystal were last relaxed with four k-points in place of one, which by itself changed their energies by up to 0.10 eV, except that a state with a trapped or a widely spread carrier kept one, and takes that change from a state without it. The results include those changes, while the structures and the relaxation that follows a capture are the first cell's. Any other charge takes the change of the nearest one that was repeated. Counting from the valence-band top, the first cell alone gave (+4/−2) at 0.17 eV. A still larger cell might move (0/−2) by up to as much again, either way.", "The level (+4/0) takes more than one electron at once (negative U), and there the charge +3 lies 0.44 eV higher, +2 lies 0.23 eV higher and +1 lies 0.54 eV higher. The level (0/−2) takes more than one electron at once (negative U), and there the charge −1 lies 0.25 eV higher.", "At a charge of −2, it has 3 Bi at 2.82 Å, where Te had 3 Bi at 3.06 Å. At a charge of 0, it has 1 Te at 2.65 Å and 3 Bi at 2.79 to 2.84 Å, where Te had 3 Bi at 3.06 Å, and one Te atom has moved 1.1 Å towards the defect's site. At a charge of +4, it has 3 Te at 2.59 to 2.67 Å, where Te had 3 Bi at 3.06 Å (of which 3 Bi are now 3.35 to 5.44 Å away), and lies 2.2 Å off the site.", "At a charge of +2 it or the atoms near it can rearrange, but the best such structure that was found misses being stable by 0.23 eV where it comes nearest: it has 2 Te at 2.60 to 2.63 Å and 2 Bi at 2.88 to 2.97 Å, where Te had 3 Bi at 3.06 Å (of which 1 Bi is now 4.47 Å away), and lies 1.1 Å off the site, and one Te atom has moved 1.1 Å towards the defect's site.", "These energies put the crystal 1 meV per atom above its competing phases of other formulas, which is within the functional's error, so it is taken as level with them, which narrows the chemical potentials' range or fixes them.", "The following capture's numbers are only for information, and aren't settled, since a carrier has a wide orbital, which so small a cell confines. At a charge of −1 the defect can capture a hole from the valence-band top, which frees 0.53 eV. Its luminescence isn't settled, since in one parabola the forces would account for under half of the relaxation within the cell (as where a bond forms or breaks, or more rarely where one k-point sets the two states' unlike orientations apart in energy). The atoms then move, by 14.7 amu^½ Å in mass-weighted distance. Any error in HSE06's gap passes into these energies. This capture is at the level (0/−1), 0.53 eV above the valence-band top and 0.17 eV below the conduction-band bottom. That isn't among the levels above, since the state at a charge of −1 misses being stable by 0.25 eV where it comes nearest. In that state, with one unpaired electron, it has 3 Bi at 2.82 Å, where Te had 3 Bi at 3.06 Å.", "The level (+4/0) lies inside r²SCAN's own valence band, and would leave the gap if it moved with that edge to HSE06's.", "The chemical potentials rest on energies at 0 K in r²SCAN+rVV10, by our DFT code, of the elements, the host and any competing phases, each relaxed within its symmetry and searched for lower magnetic states in small cells. Those phases were picked from lists of known and predicted crystals by earlier calculations and learned potentials' estimates, so one may have been missed. Unmeasured cells that seem to be only the host with a little of the guest weren't counted.", "The potentials depend on a compound of which our lists have no measured structure. If it isn't really so stable, the defect would usually cost less."], "on HSE06": ["Our DFT code then relaxed the perfect cell and seven of the defect's structures in HSE06, on the same lattice but without dispersion forces. The perfect cell's atoms moved by up to 0.04 Å, which gained 0.05 eV, and the defect's structures were given the same moves beforehand. The valence-band top and the gap of 0.72 eV are HSE06's by our DFT code for the crystal's own cell, whose atoms were relaxed likewise, but on a k-mesh and with its symmetry kept. That widened the gap by 0.02 eV.", "At each structure's end our DFT code searched for a lower electronic state, with the net spin free. The atoms were held in that search, so it can miss a state that is lower only once they have moved. For the states that count it found none more than 0.03 eV lower.", "With r²SCAN+rVV10, VASP also relaxed the states that are stable or nearly so in a larger supercell, of 120 atoms whose images lie 16.9 Å apart, and corrected them likewise. That changed their energies by 0.00 eV at +4, +0.08 eV at +3, 0.00 eV at +2, −0.11 eV at +1, −0.18 eV at 0, −0.01 eV at −1 and +0.05 eV at −2. In that cell they and the perfect crystal were last relaxed with four k-points in place of one, which by itself changed their energies by up to 0.10 eV, except that a state with a trapped or a widely spread carrier kept one, and takes that change from a state without it. HSE06 wasn't run in that cell, and its energies at those charges are given the same changes. A still larger cell might move a level by up to as much again, either way. Any other charge takes the change of the nearest one that was repeated.", "As the Fermi level rises through the gap, the defect's charge goes from +4 to 0, then −2. (+4/0) lies 0.21 eV above the valence-band top and 0.51 eV below the conduction-band bottom. It takes more than one electron at once (negative U), and there the charge +3 lies 0.49 eV higher by a hydrogen-like estimate, +2 lies 0.25 eV higher and +1 lies 0.47 eV higher. (0/−2) lies 0.36 eV above the valence-band top and 0.36 eV below the conduction-band bottom. It takes more than one electron at once (negative U), and there the charge −1 lies 0.19 eV higher.", "Counting from the valence-band top, the study from r²SCAN+rVV10's energies, in HSE06's gap of 0.70 eV on r²SCAN's structure, has (+4/0) at 0.13 eV; (0/−2) at 0.28 eV.", "At a charge of −2, it has 3 Bi at 2.80 Å, where Te had 3 Bi at 3.04 Å. At a charge of 0, it has 1 Te at 2.61 Å and 3 Bi at 2.78 to 2.83 Å, where Te had 3 Bi at 3.04 Å, and one Te atom has moved 1.2 Å towards the defect's site. At a charge of +4, it has 3 Te at 2.58 to 2.64 Å, where Te had 3 Bi at 3.04 Å (of which 3 Bi are now 3.36 to 5.47 Å away), and lies 2.2 Å off the site.", "At a charge of +2 it can rearrange, but the best such structure that was found misses being stable by 0.25 eV where it comes nearest: it has 2 Te at 2.57 Å and 2 Bi at 2.87 to 2.95 Å, where Te had 3 Bi at 3.04 Å (of which 1 Bi is now 4.55 Å away), and lies 1.2 Å off the site, and one Te atom has moved 1.1 Å towards the defect's site.", "The defect's own relaxation in HSE06 gained 0.05 eV at +4, 0.05 eV at +3, 0.09 eV at +2, 0.06 eV at +1, 0.05 eV at 0, 0.02 eV at −1 and 0.01 eV at −2.", "The following capture's numbers are only for information, and aren't settled, since one of its two states isn't counted as stable. At a charge of −1 the defect can capture a hole from the valence-band top, which frees 0.55 eV. The atoms then move, by 16.0 amu^½ Å in mass-weighted distance, and give 0.51 eV to phonons, so the emission peaks at 0.04 eV. Of that relaxation, 0.03 eV is the correction for the cell's size, mostly for the ions' polarisation beyond it. The motion and its forces are only those within the cell. Any error in HSE06's gap passes into these energies. So this capture's relaxation probably includes a step from one well to another, which one pair of parabolas doesn't describe, and no phonon energy, Huang–Rhys factor, barrier or width is given. This capture is at the level (0/−1), 0.55 eV above the valence-band top and 0.17 eV below the conduction-band bottom. That isn't among the levels above, since the state at a charge of −1 misses being stable by 0.19 eV where it comes nearest. In that state, with one unpaired electron, it has 3 Bi at 2.80 Å, where Te had 3 Bi at 3.04 Å."], "on DD-RSH-CAM": ["Our DFT code then relaxed the perfect cell and seven of the defect's structures in DD-RSH-CAM, on the same lattice but without dispersion forces. The perfect cell's atoms moved by up to 0.02 Å, which gained 0.01 eV, and the defect's structures were given the same moves beforehand. The valence-band top and the gap of 0.56 eV are DD-RSH-CAM's by our DFT code for the crystal's own cell, whose atoms were relaxed likewise, but on a k-mesh and with its symmetry kept. That hardly changed the gap. DD-RSH-CAM's share of exact exchange falls from 100% at short range to 4% at long range, which is the inverse of the crystal's electronic permittivity, and is half way between at 0.4 Å.", "At each structure's end our DFT code searched for a lower electronic state, with the net spin free. The atoms were held in that search, so it can miss a state that is lower only once they have moved. For the states that count it found none more than 0.03 eV lower.", "With r²SCAN+rVV10, VASP also relaxed the states that are stable or nearly so in a larger supercell, of 120 atoms whose images lie 16.9 Å apart, and corrected them likewise. That changed their energies by 0.00 eV at +4, +0.08 eV at +3, 0.00 eV at +2, −0.11 eV at +1, −0.18 eV at 0, −0.01 eV at −1 and +0.05 eV at −2. In that cell they and the perfect crystal were last relaxed with four k-points in place of one, which by itself changed their energies by up to 0.10 eV, except that a state with a trapped or a widely spread carrier kept one, and takes that change from a state without it. DD-RSH-CAM wasn't run in that cell, and its energies at those charges are given the same changes. A still larger cell might move a level by up to as much again, either way. Any other charge takes the change of the nearest one that was repeated.", "As the Fermi level rises through the gap, the defect's charge goes from +4 to 0, then −2. (+4/0) lies 0.08 eV above the valence-band top and 0.49 eV below the conduction-band bottom. It takes more than one electron at once (negative U), and there the charge +3 lies 0.42 eV higher, +2 lies 0.25 eV higher and +1 lies 0.39 eV higher. (0/−2) lies 0.21 eV above the valence-band top and 0.36 eV below the conduction-band bottom. It takes more than one electron at once (negative U), and there the charge −1 lies 0.14 eV higher.", "Counting from the valence-band top, the study from r²SCAN+rVV10's energies, in HSE06's gap of 0.7 eV, has (+4/0) at 0.13 eV; (0/−2) at 0.28 eV. That puts (+4/0) 0.57 eV and (0/−2) 0.42 eV below HSE06's conduction-band bottom.", "At a charge of −2, it has 3 Bi at 2.82 Å, where Te had 3 Bi at 3.05 Å. At a charge of 0, it has 1 Te at 2.65 Å and 3 Bi at 2.79 to 2.84 Å, where Te had 3 Bi at 3.05 Å, and one Te atom has moved 1.1 Å towards the defect's site. At a charge of +4, it has 3 Te at 2.59 to 2.66 Å, where Te had 3 Bi at 3.05 Å (of which 3 Bi are now 3.35 to 5.48 Å away), and lies 2.2 Å off the site.", "At a charge of +2 it can rearrange, but the best such structure that was found misses being stable by 0.25 eV where it comes nearest: it has 2 Te at 2.60 Å and 2 Bi at 2.88 to 2.96 Å, where Te had 3 Bi at 3.05 Å (of which 1 Bi is now 4.50 Å away), and lies 1.1 Å off the site, and one Te atom has moved 1.1 Å towards the defect's site.", "The defect's own relaxation in DD-RSH-CAM gained 0.02 eV at +4, 0.02 eV at +3, 0.03 eV at +2, 0.02 eV at +1, 0.02 eV at 0, 0.01 eV at −1 and 0.00 eV at −2.", "The following capture's numbers are only for information, and aren't settled, since one of its two states isn't counted as stable. At a charge of −1 the defect can capture a hole from the valence-band top, which frees 0.35 eV. The atoms then move, by 15.0 amu^½ Å in mass-weighted distance, and give 0.35 eV to phonons, which is more than that, so it gives off no light. Of that relaxation, 0.03 eV is the correction for the cell's size, mostly for the ions' polarisation beyond it. The motion and its forces are only those within the cell. Any error in DD-RSH-CAM's gap passes into these energies. So this capture's relaxation probably includes a step from one well to another, which one pair of parabolas doesn't describe, and no phonon energy, Huang–Rhys factor, barrier or width is given. This capture is at the level (0/−1), 0.35 eV above the valence-band top and 0.21 eV below the conduction-band bottom. That isn't among the levels above, since the state at a charge of −1 misses being stable by 0.14 eV where it comes nearest. In that state, with one unpaired electron, it has 3 Bi at 2.81 Å, where Te had 3 Bi at 3.05 Å."]}, "run_times": ["HSE06 single point, with a search for lower states, in our DFT code (60 atoms): 19 s on one H200.", "HSE06 relaxation, with a search for lower states, in our DFT code (60 atoms): 14 s on one H100.", "HSE06 band edges of the host in our DFT code (20 atoms): 23 s on 16 vCPUs (AMD EPYC).", "HSE06 relaxation of the host's own cell in our DFT code (20 atoms): 63 s on 8 vCPUs (AMD EPYC).", "HSE06 band edges of the host in our DFT code (20 atoms): 155 s on 8 vCPUs (Intel Xeon).", "HSE06 relaxation, with a search for lower states, in our DFT code, 7 runs (60 atoms): 413 to 2,200 s each on 8 vCPUs (AMD EPYC, Intel Xeon).", "DD-RSH-CAM single point, with a search for lower states, in our DFT code, 2 runs (60 atoms): 190 to 322 s each on 8 vCPUs (AMD EPYC).", "DD-RSH-CAM relaxation, with a search for lower states, in our DFT code, 8 runs (60 atoms): 309 to 1,898 s each on 8 vCPUs (AMD EPYC, Intel Xeon).", "DD-RSH-CAM band edges of the host in our DFT code (20 atoms): 44 s on 16 vCPUs (AMD EPYC).", "DD-RSH-CAM relaxation of the host's own cell in our DFT code (20 atoms): 223 s on 8 vCPUs (Intel Xeon).", "DD-RSH-CAM band edges of the host in our DFT code (20 atoms): 134 s on 8 vCPUs (Intel Xeon).", "HSE06 single point, with a search for lower states, in our DFT code (60 atoms): 425 s on 8 vCPUs (Intel Xeon).", "HSE06 single point of a reference in our DFT code, 2 runs (2 to 3 atoms): 7 to 22 s each on 8 vCPUs (AMD EPYC).", "r²SCAN+rVV10 single point, with a search for lower states, in our DFT code, 4 runs (60 atoms): 52 to 145 s each on 8 vCPUs (AMD EPYC, Intel Xeon).", "r²SCAN+rVV10 single point of a reference in our DFT code, 2 runs (2 to 3 atoms): 5 to 7 s each on 8 vCPUs (AMD EPYC, Intel Xeon)."]}